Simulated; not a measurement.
{"formula": "La2PdTe3", "space_group": "Pnma", "property": "refractive index and optical absorption", "method": {"name": "r²SCAN+rVV10 by independent particles, moved to HSE06's gap, without excitons, local fields, phonons or spin–orbit coupling", "program": "dft", "known_error": "In our tests on 54 crystals with direct gaps over 1.2 eV, it missed the refractive index measured below the gap by 3% on average, while Abbe numbers were about a quarter too high, and absorption near the edge was often only half the measured."}, "notes": ["If p, d or f levels of Te form a band edge, spin–orbit coupling mixes them, which can brighten a weak or forbidden transition, though not one that parity forbids, and can shrink the spread between polarisations. r²SCAN+rVV10 misplaces the f levels of La, so the transitions from or to them are unreliable.", "The onsets share the error of HSE06's gap. In our tests on nine compounds of Pd, Pt or Ir without moments, none an oxide, fluoride or chloride, HSE06 missed the measured gap by 0.3 eV on average, either way.", "Coordinates of k are in the reciprocal axes of the conventional cell.", "The remaining notes are on the crystal's structure and ground state.", "Without spin–orbit coupling, a narrow gap in r²SCAN+rVV10 of a compound of Sb, Te, Hg or Tl can be too wide as well as too narrow."], "caution": "Some of these results are doubtful; see the notes after them.", "values": {"refractive_index_at_long_wavelengths": 3.57, "electronic_permittivity": 12.8, "refractive_index_at_589_nm": 4.1, "refractive_index_at_589_nm_by_polarisation": {"along a": 4.33, "along b": 3.89, "along c": 4.07}, "birefringence_at_long_wavelengths": 0.218, "birefringence_at_589_nm": 0.441, "abbe_number": null, "onset_of_direct_absorption_at_1_per_μm_eV": 0.93, "onset_above_band_gap_eV": 0.25, "onset_of_direct_absorption_at_10_per_μm_eV": 1.42, "direct_absorption_at_589_nm_per_μm": 19, "efficiency_of_an_ideal_solar_cell_0.5_μm_thick_by_direct_absorption_percent": 18.9}, "structure": {"cell": {"a": 12.675, "b": 4.507, "c": 12.312}, "sites": [["La", "4c", 0.031, 0.25, 0.1867], ["La", "4c", 0.2002, 0.25, 0.4903], ["Pd", "4c", 0.2866, 0.25, 0.7531], ["Te", "4c", 0.1171, 0.25, 0.9355], ["Te", "4c", 0.2975, 0.25, 0.1841], ["Te", "4c", 0.4575, 0.25, 0.8785]], "relaxed_in": "r²SCAN+rVV10", "starting_structure": "a calculated one from the Alexandria database"}, "ground_state": {"method": "r²SCAN+rVV10", "program": "dft", "energy_above_hull_meV_per_atom": 0, "magnetic_order": "none"}, "notes_on_the_results": {"notes": ["Every transition is moved up by 0.22 eV, which makes the least direct gap 0.68 eV, as in HSE06. That is also its band gap, to within 0.02 eV.", "The transition across r²SCAN+rVV10's least direct gap, at a point near k = (0, 0, 0.3), is forbidden or nearly so: its Kane energy 2|p|²/m is under 0.01 eV. The first transition at that point whose mean Kane energy is 1 eV or more lies 1.33 eV higher.", "Some polarisation reaches 1 per μm at 0.87 eV, and at 1.10 eV all of them do, a spread of 0.23 eV. By axis, it is first reached at 1.03 eV along a, 0.87 eV along b and 1.10 eV along c.", "Up to 8 eV, the mean ε₂, smoothed by 0.1 eV, has a peak of 13 at 2.5 eV.", "Light of 589 nm lies above the direct gap, so the index there is the real part of a complex one, which we haven't tested and which can change fast with the wavelength. The mean index doesn't rise from 656 nm to 486, where it is 3.96 and 3.65, so it has no Abbe number.", "Sunlight (AM1.5G) offers 61.1 mA/cm² above the band gap of 0.67 eV, of which a film 500 nm thick on a mirror, with no reflection at its front, absorbs 51.8. With only the radiative loss of a perfect absorber with that gap, a film's efficiency would be 18.9%.", "Spin–orbit coupling, which is left out, narrows the least direct gap by 0.05 eV, and may move the onsets by as much.", "The remaining notes are on the crystal's structure and ground state.", "The ground state's band edges weren't searched for again with spin–orbit coupling, so its gap with that may be too wide."]}, "run_times": {"this_property": ["HSE06 single point with band energies (24 atoms, 12 k-points, bands at 3 k-points): 56 s on 32 vCPUs (Intel Xeon).", "HSE06 single point (24 atoms, 12 k-points): 53 s on 32 vCPUs (Intel Xeon).", "r²SCAN+rVV10 single point with independent-particle optics (24 atoms, 48 k-points, 416 bands, k·p interpolation between the k-points): 59 s on 16 vCPUs (AMD EPYC).", "r²SCAN+rVV10 single point with independent-particle optics (24 atoms, 48 k-points, 1 k-point for the optics, 147 empty bands): 29 s on 16 vCPUs (AMD EPYC).", "Together these used 82 vCPU-minutes."]}}